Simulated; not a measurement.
{"formula": "Ta2NiS6", "space_group": "C2/m", "property": "electric field gradients and quadrupole couplings", "method": {"name": "r²SCAN+rVV10", "program": "our DFT code", "known_error": "In our tests on 74 crystals, 83 quadrupole couplings of various elements lay typically 10% from the measured ones, and within 25% four times in five, though small ones can be far off."}, "notes": ["The gradients are for atoms at rest. Vzz is the tensor's principal value of largest size. A coupling is the size of eQVzz/h, for the isotope's tabulated quadrupole moment Q (Stone, IAEA, INDC(NDS)-0833, 2021). A site's number counts its element's sites in the structure's order.", "Spin–orbit coupling is left out, which can move the gradients at and beside Ta. In our tests it moved some heavy elements' by next to nothing, and Bi's in Bi₂Se₃ by over half.", "The gradient at Ni is less sure than the known error says. In our repeats of gradients over 0.3 × 10²¹ V/m² that passed our other checks, our DFT code's and VASP's sizes differed by over a quarter at 17 of 48 sites of Ni and 12 of 44 of Ir, against 4% of all others."], "caution": "Some of these results are doubtful; see the notes after them.", "values": {"sites": {"Ni": {"Vzz_1e21_V_per_m2": -8.23, "asymmetry": 0.16, "isotope": "61Ni", "quadrupole_coupling_size_MHz": 32.2, "highest_NQR_line_MHz": 16.2}, "Ta": {"Vzz_1e21_V_per_m2": -14.2, "asymmetry": 0.55, "isotope": "181Ta", "quadrupole_coupling_size_MHz": 1091, "highest_NQR_line_MHz": 227}, "S1": {"Vzz_1e21_V_per_m2": 6.5, "asymmetry": 0.84, "Vzz_axis": "at 28° to its shortest bond (to Ni)", "isotope": "33S", "quadrupole_coupling_size_MHz": 10.9, "highest_NQR_line_MHz": 6.06}, "S2": {"Vzz_1e21_V_per_m2": 4.85, "asymmetry": 0.49, "Vzz_axis": "at 20° to its shortest bond (to Ni)", "isotope": "33S", "quadrupole_coupling_size_MHz": 8.13, "highest_NQR_line_MHz": 4.23}, "S3": {"Vzz_1e21_V_per_m2": 1.47, "asymmetry": 0.61, "Vzz_axis": "at 48° to its shortest bond (to Ta)", "isotope": "33S", "quadrupole_coupling_size_MHz": 2.47, "highest_NQR_line_MHz": 1.31}}}, "structure": {"cell": {"a": 11.937, "b": 3.279, "c": 9.891, "beta": 117.78}, "sites": [["Ni", "2a", 0, 0, 0], ["Ta", "4i", 0.3177, 0, 0.71], ["S", "4i", 0.0077, 0, 0.2266], ["S", "4i", 0.2069, 0, 0.1184], ["S", "4i", 0.3412, 0, 0.4616]], "relaxed_in": "r²SCAN+rVV10", "starting_structure": "a calculated one, made by putting other elements into a structure from the Materials Project or the Crystallography Open Database and relaxing it with the learned potential PET-OMat"}, "ground_state": {"method": "r²SCAN+rVV10", "program": "our DFT code", "energy_above_hull_meV_per_atom": 0, "magnetic_order": "none"}, "notes_on_the_results": {"notes": ["By Löwdin's projections, S1's p orbital along the axis of Vzz holds 1.40 electrons, and the two across it 1.53 each on average; S2's p orbital along the axis of Vzz holds 1.43 electrons, and the two across it 1.52 each on average; S3's p orbital along the axis of Vzz holds 1.46 electrons, and the two across it 1.51 each on average. These counts move charge from anions to cations, so they compare only between sites with like neighbours, and to about 0.03 electron. In our tests an imbalance of under 0.2 electron followed the gradient poorly.", "At Ni and Ta, a coarser mesh of k-points may change the gradient by up to a quarter, or by 0.04 × 10²¹ V/m² where it is small.", "Where the asymmetry is near 1, Vzz's sign and axis say little."]}, "run_times": {"this_property": ["Our DFT code, r²SCAN+rVV10 single point with electric field gradients, 2 runs (9 atoms): 20 s (1,200 k-points) and 30 s (2,673 k-points) on 16 vCPUs (AMD EPYC).", "Our DFT code, r²SCAN+rVV10 single point (9 atoms, 525 k-points): 18 s on 16 vCPUs (AMD EPYC).", "Together these used 18 vCPU-minutes."]}}